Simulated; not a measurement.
{"formula": "MgGeN2", "space_group": "I-42d", "property": "point defect", "of": {"defect": "Li on Mg's site"}, "method": {"name": "r²SCAN supercell at one k-point, searched from several starting structures in PBEsol, corrected for its size, and set against HSE06's band edges", "program": "VASP 6.6.1, with our DFT code for the band edges and the permittivity, and pydefect 0.10.1 for the correction", "known_error": "Twenty-four acceptors' levels were 0.26 eV from measured ones on average, and mostly too deep, and localised holes were up to 0.8 eV too deep; formation energies were 0.5 eV off for Schottky and Frenkel pairs, nearly all in halides, and a like calculation of neutral oxygen vacancies was 0.8 eV off."}, "notes": ["Charges from +1 to −1 were calculated, in a supercell of 80 atoms whose images lie 9.8 Å apart. There, at one mean-value k-point, away from Γ, VASP relaxed eight defect structures with PBEsol, and then, with r²SCAN, the best at each charge that the defect held. A relaxation stops, often at its first step in the second functional, once it is predicted to gain under 4 meV more in the first or 8 meV in the second, and that gain is counted. One that runs out of steps may have up to 50 meV left. The size correction (after Kumagai and Oba) uses a static permittivity of 8.3 to 9.7 by axis.", "The remaining notes are on the crystal's structure and ground state.", "The gap in r²SCAN is typically 20 to 30% too narrow, by our tests."], "caution": "Some of these results are doubtful; see the notes after them.", "values": {"host_band_gap_eV": 3.96, "stable_charges": [0, -1], "further_charges_may_be_stable": true, "transition_levels": [{"charges": "0/-1", "above_valence_band_eV": 1.03, "below_conduction_band_eV": 2.93, "kind": "hole localised at the defect"}], "formation_energy_with_fermi_level_at_valence_band_top_eV": {"0": 2.46, "-1": 3.49}, "formation_energy_with_fermi_level_in_mid_gap_eV": 1.51, "growth_for_these_energies": {"chemical_potentials_from_elements_at_0_K_eV": {"Li": -0.6, "Mg": -0.89}, "in_equilibrium_with": ["elemental Ge", "solid Mg₃N₂ from the Materials Project", "solid LiGe from the Materials Project"]}, "unpaired_electrons": {"0": 1, "-1": 0}, "capture_of_a_carrier": {"charge_before": 0, "captures": "electron", "zero_phonon_line_eV": 2.93, "relaxation_energy_eV": 0.72, "mean_phonon_energy_meV": 62, "huang_rhys_factor": 11.7, "classical_barrier_to_nonradiative_capture_eV": 1.7, "emission_peak_if_radiative_eV": 2.21, "emission_width_at_300_K_eV": 0.54}}, "structure": {"cell": {"a": 4.681, "c": 8.559}, "sites": [["Mg", "4a", 0, 0, 0], ["Ge", "4b", 0, 0, 0.5], ["N", "8d", 0.2889, 0.25, 0.125]], "relaxed_in": "r²SCAN", "starting_structure": "a calculated one from the Alexandria database"}, "ground_state": {"method": "r²SCAN", "program": "our DFT code", "energy_above_hull_meV_per_atom": 27, "magnetic_order": "none"}, "notes_on_the_results": {"notes": ["Aligned by the mean electrostatic potential, HSE06's valence-band top lies 0.58 eV below r²SCAN's, and its conduction-band bottom 0.17 eV above r²SCAN's, whose gap is 3.21 eV with the supercell's settings. Unless it is said below, a deep level stays put while those edges move, so its depth changes by that edge's shift.", "At the level (0/−1) the hole is localised on a single N (one with 2 Ge, 1 Li and 1 Mg neighbours). Its energy is taken from the orbital that it empties, in the distorted cell with that orbital filled, since r²SCAN would spread it out, and moves with the valence-band top from r²SCAN to HSE06. It isn't known whether the defect can turn positive, since no starting structure put a second hole into the first one's distortion.", "At a charge of −1, it has 4 N at 2.06 to 2.09 Å, where Mg had 4 N at 2.08 Å. At a charge of 0 the defect has the localised hole. 62% of its orbital is on one N, with 7% on another N nearby. The first N's 2 bonds to Ge, of 1.85 Å, lengthen by 0.05 Å, its bond to Mg, of 2.04 Å, lengthens by 0.04 Å, and its bond to Li, of 2.06 Å, lengthens by 0.36 Å. The N moves 0.21 Å relative to those neighbours.", "By these energies the crystal can't form from N₂ at 1000 K and 1 bar (−1.03 eV for N), so the growth that needs the least of that gas is taken, whether or not it is the best.", "At a charge of 0 the defect can capture an electron from the conduction-band bottom, which frees 2.93 eV. The atoms then move, by 1.6 amu^½ Å in mass-weighted distance, and give 0.72 eV to phonons, so the emission peaks at 2.21 eV. Of that relaxation, 0.18 eV is the correction for the cell's size, mostly for the ions' polarisation beyond it. The motion and its forces are only those within the cell. By the forces that set off that motion, the phonons' mean energy is 62 meV, and so the Huang–Rhys factor is 12. That makes the band 0.50 eV wide at half its height in the cold, and 0.54 eV at 300 K. The two states' parabolas cross 1.7 eV up, which is the classical barrier to capture without light. Any error in HSE06's gap passes into these energies. Stiff modes rule the phonons' mean energy, so the Huang–Rhys factor is a lower bound. In our tests in GaN, this method's emission peaks were 0.15 to 0.9 eV too low.", "With the Fermi level less than 0.47 eV below the conduction-band bottom its energy is below zero, so it would form until it had pushed the Fermi level back.", "Only the nearest neighbours are listed, so longer bonds may be left out. HSE06 often makes so wide a gap too narrow, by a few tenths of an eV or, in the widest, by over 2 eV, so levels may lie further from one edge or both than is given, and one just inside the true gap may be missed. The edges' error also passes into the formation energies of charged states, and of those with a shallow or localised carrier.", "The remaining notes are on the crystal's structure and ground state.", "The crystal lies 27 meV per atom above another structure of this formula, one from the Materials Project in space group Pna2_1."]}, "run_times": {"this_property": ["Our DFT code, r²SCAN single point (8 atoms, 5×5×5 k-mesh): 5 s on 4 vCPUs (AMD EPYC).", "Our DFT code, HSE06 single point with band energies (8 atoms, 75 k-points, bands at 2 k-points): 18 s on 16 vCPUs (AMD EPYC).", "Our DFT code, r²SCAN single point with band energies (8 atoms, 6×6×6 k-mesh, bands at 4 k-points): 6 s on 4 vCPUs (AMD EPYC).", "Our DFT code, r²SCAN DFPT Γ-point phonons, permittivity and Born charges with their ground state (8 atoms, 5×5×5 k-mesh, further k-points of its own for the field's response): 35 s on 4 vCPUs (AMD EPYC).", "pydefect, finite-size charge corrections, 11 runs: 2 to 3 s each on 4 vCPUs, summing to 25 s.", "Its runs, timed or not, include those on the perfect crystal, and any on an element, but not those behind its hull of competing phases."]}}